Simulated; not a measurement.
{"formula": "MgRuSn4", "space_group": "I4/mcm", "property": "vacancy", "of": {"defect": "Mg vacancy", "charge": 0}, "method": {"name": "r²SCAN supercell, relaxed in a fixed cell", "program": "dft", "known_error": "In 25 pure metals the vacancy's energy was 0.3 eV from the measured one on average and up to 1.1 eV off; no alloy or metallic compound was checked, and of magnetic compounds only two oxides, whose O vacancies were 0.3 and 0.9 eV too high."}, "notes": ["It is in a supercell of 48 atoms that repeats every 9.6 Å.", "In the compound the chemical potential of Mg is at most its element's, and wherever it is lower, the vacancy costs less by as much.", "The values leave out spin–orbit coupling."], "caution": "Some of these results are doubtful; see the notes after them.", "values": {"formation_energy_with_its_atom_put_in_its_element_eV": 0.23, "the_same_with_no_atom_moved_eV": 0.67, "element_as": "hcp Mg (space group P6_3/mmc)", "change_of_net_moment_muB": 0.0}, "structure": {"cell": {"a": 6.779, "c": 11.301}, "sites": [["Mg", "4c", 0, 0, 0], ["Ru", "4a", 0, 0, 0.25], ["Sn", "16l", 0.1546, 0.6546, 0.1398]], "relaxed_in": "r²SCAN", "starting_structure": "a measured one from the Crystallography Open Database"}, "ground_state": {"method": "r²SCAN", "program": "dft", "energy_above_hull_meV_per_atom": 0, "magnetic_order": "none"}, "notes_on_the_results": {"notes": ["The energy with no atom moved is rough, since it adds the gain by relaxing as found on the relaxation's coarser k-points.", "Relaxing moves the nearest atoms: 2 Ru by 0.10 Å outwards; 8 Sn by 0.12 Å inwards.", "The final run's finer k-points lowered the vacancy's energy by 0.10 eV, which is included. A learned potential (PET-OMat) gave DFT its first guess, and found no other low minimum by pushing the atoms around this vacancy."]}, "run_times": {"this_property": ["The learned potential PET-OMat, relaxations of a supercell with a vacancy (47 atoms, 1 defect position): 26 s on 16 vCPUs (AMD EPYC).", "r²SCAN relaxation in a fixed cell, 2 runs (3×3×3 k-mesh, 4 steps): 20 s (47 atoms) and 21 s (48 atoms) on 16 vCPUs (AMD EPYC).", "r²SCAN single point, 5 runs: from 9 s (12 atoms, 600 k-points) to 60 s (47 atoms, 150 k-points) on 16 vCPUs (AMD EPYC), summing to 2.3 min.", "r²SCAN single point (12 atoms, 108 k-points): 10 s on 4 vCPUs (AMD EPYC).", "Together these used 55 vCPU-minutes.", "Its runs, timed or not, include those on the perfect crystal, but not any shared ones behind its element's energy."]}}